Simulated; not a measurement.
{"formula": "FeNbMo2Se8", "space_group": "Pmm2", "property": "magnetic ground state among collinear orders", "method": {"name": "r²SCAN+rVV10", "program": "dft", "known_error": "On metals of V to Ni other than oxides and halides in our tests, it told rightly whether a magnet has a net moment or is an antiferromagnet in 82 of 96, made strong magnets' net moments 14% too large on average, and gave moments to 13 of 22 that have no magnetic order. Its competing phases and elements may have used any of our builds. Put on one zero, their energies agreed within 0.13 meV per atom in nine of ten, but about one magnetic run in fifty ended in another state."}, "notes": ["The moments are spins alone, and a site's is that within a sphere whose radius is about 0.4 of its atom's shortest bond.", "A label such as Se1 counts that element's sites, in the structure's order.", "The polarisation is averaged over about 0.1 eV.", "Moments that are too large can reverse the polarisation's sign, as they do in iron.", "In our tests, without rVV10, r²SCAN made most magnetic metals' net moments too large, a few by over half. A weak moment can be several times too large, and even a large one may not be real.", "Without a U, r²SCAN+rVV10 can turn an insulating sulfide or selenide with moments into a metal, as r²SCAN did GaV₄S₈ in our tests, though most such metals had no gap in HSE06 either."], "caution": "Some of these results are doubtful; see the notes after them.", "structure": {"cell": {"a": 3.352, "b": 12.948, "c": 5.73}, "sites": [["Fe", "1a", 0, 0, 0], ["Nb", "1c", 0.5, 0, 0.4944], ["Mo", "1b", 0, 0.5, 0.3216], ["Mo", "1d", 0.5, 0.5, 0.8217], ["Se", "2g", 0, 0.128, 0.3184], ["Se", "2g", 0, 0.3727, 0.9872], ["Se", "2h", 0.5, 0.1192, 0.8472], ["Se", "2h", 0.5, 0.3725, 0.4879]], "relaxed_in": "r²SCAN+rVV10", "starting_structure": "a calculated one, made by putting other elements into a structure from the Materials Project or the Crystallography Open Database and relaxing it with the learned potential PET-OMat"}, "values": {"magnetic_order": "ferromagnetic", "kind_of_order_is_decided_in_this_method": false, "net_moment_μB_per_formula_unit": 1.0, "magnetisation_T": 0.047, "site_moments_μB": {"Fe": 1.85, "Nb": -0.25, "Se1": -0.05, "Se3": -0.08}, "spin_polarisation_at_fermi_level_percent": 83, "list_of_orders": [{"order": "parallel spins on Fe with Nb opposed", "energy_meV_per_magnetic_atom": 0}, {"order": "spins opposed in none of the Fe–Fe pairs at 3.35 Å, none at 5.73 Å and all at 12.95 Å", "energy_meV_per_magnetic_atom": 1.5}, {"order": "spins opposed in none of the Fe–Fe pairs at 3.35 Å, all at 5.73 Å and all at 12.95 Å", "energy_meV_per_magnetic_atom": 26}, {"order": "spins opposed in none of the Fe–Fe pairs at 3.35 Å, all at 5.73 Å and none at 12.95 Å", "energy_meV_per_magnetic_atom": 26}, {"order": "spins opposed in all of the Fe–Fe pairs at 3.35 Å, all at 5.73 Å and none at 12.95 Å (1.2 μB on Fe)", "energy_meV_per_magnetic_atom": 77}]}, "ground_state": {"method": "r²SCAN+rVV10", "program": "dft", "energy_above_hull_meV_per_atom": 46}, "notes_on_the_results": {"notes": ["By their coarse meshes of k-points, the list's energies can be several meV off.", "The magnetic order is undecided, since the lowest states are too close to rank with confidence. One of them has opposed spins and no net moment, and the values are for another.", "This is the lowest state found from 19 collinear starts. The list's distances and energies, per Fe, are from rougher runs with fewer k-points, on the structure relaxed from parallel spins. With the two compared states relaxed and with the full k-points, the best other state lies 1.3 meV per Fe higher. The list leaves out further states, from +77 up.", "The minority spin has a gap of 0.47 eV, with the Fermi level within 0.05 eV of its lower edge."]}}